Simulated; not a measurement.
{"formula": "WSe2", "space_group": "P6_3/mmc", "property": "point defect", "of": {"defect": "Ag on W's site"}, "method": {"name": "HSE06 supercell at one k-point, with the atoms relaxed from where r²SCAN+rVV10 left them after a search in PBEsol, and corrected for its size, with r²SCAN+rVV10's changes of energy in a larger supercell of 114 atoms", "program": "VASP 6.6.1, with our DFT code for the band gap and the permittivities, and pydefect 0.10.1 for the correction", "known_error": "Twelve levels of V to Ni in five semiconductors, none an oxide or halide, lay 0.2 eV too near the valence band on average and up to 0.75; those tests had no larger supercell, no relaxation in the hybrid and no 4d or 5d guest. This method failed a later check on impurities of many sorts, though it would have passed without the cases in Ge. It missed 11 of 52 measured levels, and we allowed at most a fifth. With each missed one put at a band edge, it was off by 17% of the gap on average, and a guess of mid-gap by 24%. That leaves out 54 more, which it hadn't settled or hadn't been run for. Of the 33 in hosts other than Ge it missed 2, and was off by 9%, against that guess's 24%."}, "notes": ["Charges from +3 to −4 were calculated, in a supercell of 54 atoms whose images lie 9.9 Å apart. There, at one mean-value k-point, away from Γ, VASP relaxed 40 defect structures with PBEsol, and then, with r²SCAN+rVV10, the best at each charge that the defect held. A relaxation stops, often at its first step in the second functional, once it is predicted to gain under 4 meV more in the first or 8 meV in the second, and that gain is counted. One that runs out of steps may have up to 50 meV left. The size correction (after Kumagai and Oba) uses a static permittivity of 6.4 to 14.6 by axis.", "Each charge's spin was chosen at a k-point that splits degenerate levels, and in PBEsol unless another came close there, so a higher one may be the true one. Only the nearest neighbours are listed, so longer bonds may be left out.", "The remaining notes are on the crystal's structure and ground state.", "The gap in r²SCAN+rVV10 is typically 20 to 30% too narrow, by our tests."], "values": {"host_band_gap_eV": 1.52, "stable_charges": [1, 0, -1, -2], "transition_levels": [{"charges": "+1/0", "above_valence_band_eV": 0.21, "below_conduction_band_eV": 1.31}, {"charges": "0/-1", "above_valence_band_eV": 0.69, "below_conduction_band_eV": 0.83}, {"charges": "-1/-2", "above_valence_band_eV": 1.25, "below_conduction_band_eV": 0.27}], "capture_of_a_carrier": {"charge_before": 0, "captures": "electron", "zero_phonon_line_eV": 0.83, "relaxation_energy_eV": 0.1, "mean_phonon_energy_meV": 22, "huang_rhys_factor": 4.6, "classical_barrier_to_nonradiative_capture_eV": 1.27, "emission_peak_if_radiative_eV": 0.73, "emission_width_at_300_K_eV": 0.18}}, "structure": {"cell": {"a": 3.3, "c": 13.149}, "sites": [["W", "2c", "1/3", "2/3", 0.25], ["Se", "4f", "1/3", "2/3", 0.6233]], "relaxed_in": "r²SCAN+rVV10", "starting_structure": "a measured one from the Crystallography Open Database"}, "ground_state": {"method": "r²SCAN+rVV10", "program": "our DFT code", "energy_above_hull_meV_per_atom": 0, "magnetic_order": "none"}, "notes_on_the_results": {"notes": ["VASP then relaxed the perfect cell and eight of the defect's structures in HSE06, on the same lattice but without dispersion forces. The perfect cell's atoms moved by up to 0.02 Å, which gained 0.13 eV, and the defect's structures were given the same moves beforehand. The valence-band top is the perfect cell's highest level, moved by r²SCAN's step from its k-point to the true top. The gap of 1.52 eV is HSE06's by our DFT code on r²SCAN's structure, plus the 0.02 eV by which relaxing widened it at the cell's k-point. These values leave out spin–orbit coupling, which narrows the ground state's gap by 0.08 eV.", "With r²SCAN+rVV10, VASP also relaxed the states that are stable or nearly so in a larger supercell, of 114 atoms whose images lie 14.4 Å apart, and corrected them likewise. That changed their energies by +0.15 eV at +1, +0.12 eV at 0, +0.07 eV at −1, −0.04 eV at −2, +0.06 eV at −3 and +0.28 eV at −4. HSE06 wasn't run in that cell, and its energies at those charges are given the same changes. A still larger cell might move a level by up to as much again, either way.", "As the Fermi level rises through the gap, the defect's charge goes from +1 to 0, then −1, then −2. (+1/0) lies 0.21 eV above the valence-band top and 1.31 eV below the conduction-band bottom. (0/−1) lies 0.69 eV above the valence-band top and 0.83 eV below the conduction-band bottom. (−1/−2) lies 1.25 eV above the valence-band top and 0.27 eV below the conduction-band bottom.", "Counting from the valence-band top, the study from r²SCAN+rVV10's energies, in HSE06's gap of 1.50 eV on r²SCAN's structure, has (+1/0) at 0.18 eV; (0/−1) at 0.68 eV; (−1/−2) at 1.14 eV.", "At a charge of −2, with one unpaired electron and 53% of the atoms' spin on two W, it has 6 Se at 2.56 to 3.02 Å and 2 W at 2.97 to 3.03 Å, where W had 6 Se at 2.52 Å, and lies 0.4 Å off the site. At a charge of −1, it has 6 Se at 2.59 to 3.06 Å and 2 W at 3.02 Å, where W had 6 Se at 2.52 Å, and lies 0.4 Å off the site. At a charge of 0, with one unpaired electron and 69% of the atoms' spin on four Se and one Ag, it has 6 Se at 2.55 to 3.11 Å and 2 W at 3.00 Å, where W had 6 Se at 2.52 Å, and lies 0.4 Å off the site. At a charge of +1, with two unpaired electrons and 79% of the atoms' spin on six Se and one Ag, it has 6 Se at 2.60 to 2.72 Å and 2 W at 3.12 Å, where W had 6 Se at 2.52 Å and 2 W at 3.30 Å, and lies 0.3 Å off the site.", "The defect's own relaxation in HSE06 gained 0.01 eV at +2, 0.01 eV at +1, 0.01 eV at 0, 0.02 eV at −1, 0.02 eV at −2, 0.03 eV at −3 and 0.02 eV at −4.", "At a charge of 0 the defect can capture an electron from the conduction-band bottom, which frees 0.83 eV. The atoms then move, by 1.6 amu^½ Å in mass-weighted distance, and give 0.10 eV to phonons, so the emission peaks at 0.73 eV. By the forces that set off that motion, the phonons' mean energy is 22 meV, and so the Huang–Rhys factor is 4.6. That makes the band 0.11 eV wide at half its height in the cold, and 0.18 eV at 300 K. The two states' parabolas cross 1.3 eV up, which is the classical barrier to capture without light. Any error in HSE06's gap passes into these energies. Stiff modes rule the phonons' mean energy, so the Huang–Rhys factor is a lower bound. This isn't the light of a transition within Ag's own d or f shells, which wasn't calculated. In our one test, HSE06 put the emission of C in GaN 0.6 eV too low.", "Where Ag has a partly filled d or f shell, its levels are less sure, since its starting structures and spins come from semilocal functionals, and a hybrid too can misplace such a shell. That near the conduction-band bottom, and at so high a charge, (−1/−2) may not lie in the gap at all, given the error of the correction for the cell's size. Not every starting structure settled in the search for a distortion that traps a hole at a charge of −1, so a lower state at a charge of 0 may have been missed.", "These further numbers aren't settled. Another state at a charge of +2 isn't counted, since some of the charge is in a band. If it is counted, then by HSE06's own states, at +2, +1, 0, −1, −2, −3 and −4, (+2/+1) lies 0.03 eV above the valence-band top. The energy of so spread a hole depends on the cell. At its one k-point, the perfect crystal's highest filled level lies 0.25 eV below the valence-band top, and the hole gains up to 0.12 eV by exchange with itself.", "In r²SCAN another spin lay about as low at a charge of +1, 0, −1 and −2. The hybrid may not have been run with that spin, so such a charge may be more stable than it seems here.", "The functionals r²SCAN+rVV10 and HSE06 agree that this defect can turn positive (a donor level) or negative (an acceptor level), and that it is stable at a charge of +1, 0, −1 and −2. A level counts here however deep it is, and needn't dope the crystal. Further charges may be stable in r²SCAN+rVV10. Of the levels that can be compared, (−1/−2) differs most: r²SCAN+rVV10 and HSE06 put it 76% and 82% of the way up their gaps, and differ by 6% of the gap. These results aren't independent: the hybrid starts from r²SCAN+rVV10's structures and spins and tries no other charge, and r²SCAN+rVV10 takes HSE06's band edges. The defect wasn't calculated in DD-RSH-CAM.", "Across a series of dopants on W's site in this crystal, r²SCAN+rVV10, HSE06 and DD-RSH-CAM mostly agree on the trend of the levels that all three give as values. Among 15 dopants, 109 pairs of those levels have the same charges and lie at least 5% of the gap apart in some functional, and all three put 108 of these pairs in the same order. That leaves out any level that one of them doesn't settle, on which they may agree less. On whether a dopant can turn positive, negative, both or neither anywhere in the gap, they agree for 13 of the 15 whose stable charges all three give."]}, "run_times": {"this_property": ["Our DFT code, r²SCAN single point, 2 runs (6 atoms): 4 s (363 k-points) and 6 s (98 k-points) on 4 vCPUs.", "Our DFT code, r²SCAN single point with band energies, 3 runs (6 atoms): from 4 s (98 k-points, bands at 27 k-points) to 15 s (243 k-points, bands at 4 k-points) on 4 vCPUs, summing to 28 s.", "Our DFT code, HSE06 single point with band energies (6 atoms, 128 k-points, bands at 3 k-points): 21 s on 16 vCPUs (AMD EPYC).", "Our DFT code, r²SCAN DFPT Γ-point phonons, permittivity and Born charges with their ground state (6 atoms, 128 k-points, further k-points of its own for the field's response): 44 s on 4 vCPUs (AMD EPYC 9R45).", "pydefect, finite-size charge corrections, 67 runs: 2 to 4 s each on 4 vCPUs, summing to 3.2 min.", "Its runs, timed or not, include those on the perfect crystal, and the semilocal search for the defect's structures."]}}